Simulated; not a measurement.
{"formula": "Fe2NiPt6", "space_group": "Fmmm", "property": "orbital make-up of the electronic states", "method": {"name": "r²SCAN, with Löwdin's projections of the states", "program": "our DFT code", "known_error": "In our tests on 61 crystals, our DFT code and VASP agreed within 0.05 eV on a centre and 1 point on a share nine times in ten, but another choice of orbitals often changes a share by 10 to 60% of itself, and typically moves a centre by 0.1 eV, or by 0.3 for an early metal's d and 0.7 for a metal's p."}, "notes": ["Our DFT code projects the states on free atoms' orbitals, made orthogonal by Löwdin's method, and our own script averages over energy, so counts and shares are approximate.", "A shell's centre is the mean energy of the middle 80% of its filled states, over all its element's atoms, and its marks are the means around their 10% and 90% points. Its count includes its share of the bonds, so a formally empty shell has one too.", "Energies are from the Fermi level, and states are counted down to −12 eV. A shell may have gaps between its marks, so its centre is a mean and needn't be a level. Weight in a distant band can pull a mark far out, and the centre too.", "Densities of states are of both spins, and are converged to about 5%, except beside narrow peaks and in dips. Those at the Fermi level are averaged over about 0.1 eV, so beside a steep edge they take in its tail.", "The rest of the states lies in shells that aren't named, such as most elements' outer s, or in no orbital, as between the atoms. Most metals' empty p shells aren't projected on, so their neighbours' counts and shares take in part of that weight.", "These states are calculated without spin–orbit coupling, which would split Pt 5d.", "The remaining notes are on the crystal's structure and ground state.", "r²SCAN puts the magnetic metals Cr, Fe and Co too low in energy beside many of their compounds, so one that has been made can seem unstable, most of all where that element is among its competing phases.", "r²SCAN can give a metal moments that are too large, or that the real one lacks, and can choose the wrong order."], "values": {"filled_shells": {"Fe 3d": {"electrons_per_atom": 6.4, "centre_eV": -4.07, "lower_mark_eV": -6.1, "upper_mark_eV": -1.4}, "Ni 3d": {"electrons_per_atom": 8.7, "centre_eV": -2.2, "lower_mark_eV": -4.5, "upper_mark_eV": -0.8}, "Pt 5d": {"electrons_per_atom": 9.0, "centre_eV": -3.57, "lower_mark_eV": -6.1, "upper_mark_eV": -1.1}}, "states_at_the_fermi_level_per_eV_per_atom": 0.43, "mean_states_per_eV_per_atom_in_ranges_from_the_fermi_level": {"−1.5 to 0 eV": 1.09, "−0.3 to 0 eV": 0.48, "0 to 0.3 eV": 0.52, "0 to 1.5 eV": 0.85}, "shares_at_the_fermi_level_percent": {"Pt 5d": 51, "Fe 3d": 16, "Ni 3d": 14, "the rest": 19}, "states_at_the_fermi_level_per_eV_per_atom_of_its_element": {"Fe 3d": 0.31, "Ni 3d": 0.53, "Pt 5d": 0.33}}, "structure": {"cell": {"a": 3.894, "b": 11.232, "c": 11.704}, "sites": [["Fe", "8i", 0, 0, 0.3412], ["Ni", "4a", 0, 0, 0], ["Pt", "8h", 0, 0.3406, 0], ["Pt", "16m", 0, 0.1546, 0.1678]], "relaxed_in": "r²SCAN", "starting_structure": "a calculated one from the Alexandria database"}, "ground_state": {"method": "r²SCAN", "program": "our DFT code", "energy_above_hull_meV_per_atom": 1, "magnetic_order": "ferromagnetic"}, "notes_on_the_results": {"notes": ["Within 1.5 eV of the Fermi level the density of states, per eV and atom and averaged over about 0.1 eV, is highest (1.79) at −1.25 eV. Within 1.5 eV of the Fermi level it is lowest (0.43) at the Fermi level."]}, "run_times": {"this_property": ["Our DFT code, r²SCAN single point with density of states (9 atoms, 10×10×10 k-mesh, 19×19×19 k-mesh for the density of states, spin-polarised): 2.6 min on 16 vCPUs (AMD EPYC)."]}}